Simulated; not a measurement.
{"material": "ZrIr", "structure_type": "space group Cmcm", "space_group": "Cmcm (63)", "method": "Plane-wave PAW DFT, on a perfect, fully ordered crystal. r²SCAN, PBEsol and RPBE each relaxed it at 0 K within its space group, and searched its primitive cell for a lower electronic or magnetic state. Each keeps its own lattice. The main method is r²SCAN, whose lattice and moments any further method takes, with no such search. Spin–orbit coupling is left out unless it's named. Each film or square line is a flawless single crystal at 295 K, with the bulk's bands, and with walls that are assumed to scatter every electron diffusely. Grain boundaries, liners, surface states and confinement are left out, so the narrowest widths only show that model's limit. It's solved in the relaxation-time approximation, in which each state takes the transport time of the nearest patch of the Fermi surface in the bulk's full Boltzmann solution for scattering by phonons. A mean is over 192 evenly spread orientations, as for long grains in series.", "lab_check": "This model passed its lab check on elemental metals' films. With diffuse faces the main method differed from 16 measured rises in resistivity of thin single-crystal films, of 6 elemental metals and nearly all from one laboratory, by 39% on average (12 too low), where our limit for passing is 50%, and gave about half of the one magnet's. It differed from 12 less certain values by a factor of 1.5 on average. An earlier study of this model missed a stricter limit on more films. Lines are unchecked. No compound has a firm check.", "conventional_cell_by_method": {"r²SCAN": {"a_A": 3.4119, "b_A": 19.7281, "c_A": 4.3497}, "PBEsol": {"a_A": 3.3939, "b_A": 19.533, "c_A": 4.3212}, "RPBE": {"a_A": 3.4452, "b_A": 19.8764, "c_A": 4.3951}}, "primitive_cell_in_r²SCAN": {"vectors_A": [[1.7059, -9.8641, 0.0], [1.7059, 9.8641, 0.0], [0.0, 0.0, 4.3497]], "fractional_sites": [["Zr", 0.9389, 0.0611, 0.25], ["Zr", 0.0611, 0.9389, 0.75], ["Zr", 0.1951, 0.8049, 0.25], ["Zr", 0.8049, 0.1951, 0.75], ["Ir", 0.5565, 0.4435, 0.25], ["Ir", 0.4435, 0.5565, 0.75], ["Ir", 0.3321, 0.6679, 0.25], ["Ir", 0.6679, 0.3321, 0.75]]}, "largest_difference_from_a_fuller_solution_on_the_Cartesian_axes_at_5_to_20_nm_percent": {"r²SCAN": 1.7, "PBEsol": 1.6, "RPBE": 1.6, "r²SCAN with spin–orbit coupling": 1.7}, "widths_nm": [2, 3, 4, 5, 7, 10, 15, 20, 30, 50], "mean_resistivity_uohm_cm": {"r²SCAN": {"bulk": 21.2, "film": [82.5, 64.5, 54.8, 48.7, 41.4, 35.6, 30.8, 28.4, 25.8, 23.9], "line": [162.0, 116.0, 92.9, 78.8, 62.4, 50.0, 40.2, 35.3, 30.4, 26.5]}, "PBEsol": {"bulk": 20.8, "film": [76.5, 60.1, 51.3, 45.8, 39.1, 33.8, 29.5, 27.3, 25.0, 23.2], "line": [148.0, 106.0, 85.3, 72.6, 57.9, 46.7, 37.9, 33.5, 29.0, 25.6]}, "RPBE": {"bulk": 22.2, "film": [81.8, 64.3, 54.9, 48.9, 41.8, 36.1, 31.5, 29.1, 26.7, 24.8], "line": [158.0, 114.0, 91.2, 77.6, 61.9, 49.9, 40.5, 35.8, 31.0, 27.3]}, "r²SCAN with spin–orbit coupling": {"bulk": 27.3, "film": [96.9, 76.3, 65.2, 58.2, 49.9, 43.3, 37.9, 35.1, 32.3, 30.2], "line": [185.0, 134.0, 107.0, 91.5, 73.1, 59.1, 48.2, 42.7, 37.3, 33.0]}}, "least_and_most_of_the_orientations_tried_in_r²SCAN_uohm_cm": {"film": {"5 nm": [10.2, 97.8], "10 nm": [8.88, 71.4], "20 nm": [8.11, 56.9]}, "line": {"5 nm": [14.3, 159.0], "10 nm": [11.1, 101.0], "20 nm": [9.32, 71.3]}}, "by_top_face_in_r²SCAN_uohm_cm": {"(001), with the current along [100]": {"film": {"5 nm": 11.8, "10 nm": 9.84, "20 nm": 8.64}, "line": {"5 nm": 14.3, "10 nm": 11.1, "20 nm": 9.32}}, "(001), with the current at right angles to [100]": {"film": {"5 nm": 97.8, "10 nm": 71.4, "20 nm": 56.9}, "line": {"5 nm": 159.0, "10 nm": 101.0, "20 nm": 71.2}}, "(100), with the current along [001]": {"film": {"5 nm": 33.9, "10 nm": 24.8, "20 nm": 19.7}, "line": {"5 nm": 47.7, "10 nm": 31.4, "20 nm": 22.9}}, "(100), with the current at right angles to [001]": {"film": {"5 nm": 96.9, "10 nm": 70.8, "20 nm": 56.2}, "line": {"5 nm": 159.0, "10 nm": 101.0, "20 nm": 71.3}}, "(010), with the current along [100]": {"film": {"5 nm": 10.2, "10 nm": 8.88, "20 nm": 8.11}, "line": {"5 nm": 14.3, "10 nm": 11.1, "20 nm": 9.32}}, "(010), with the current at right angles to [100]": {"film": {"5 nm": 26.3, "10 nm": 21.0, "20 nm": 17.8}, "line": {"5 nm": 47.7, "10 nm": 31.4, "20 nm": 22.9}}, "(110), with the current along [001]": {"film": {"5 nm": 33.8, "10 nm": 24.7, "20 nm": 19.7}, "line": {"5 nm": 47.8, "10 nm": 31.5, "20 nm": 22.9}}, "(110), with the current at right angles to [001]": {"film": {"5 nm": 94.6, "10 nm": 69.1, "20 nm": 54.9}, "line": {"5 nm": 155.0, "10 nm": 98.6, "20 nm": 69.5}}, "(101), with the current along [10-1]": {"film": {"5 nm": 31.9, "10 nm": 22.6, "20 nm": 17.3}, "line": {"5 nm": 42.8, "10 nm": 27.5, "20 nm": 19.5}}, "(101), with the current at right angles to [10-1]": {"film": {"5 nm": 95.8, "10 nm": 70.9, "20 nm": 56.6}, "line": {"5 nm": 158.0, "10 nm": 101.0, "20 nm": 71.0}}, "(011), with the current along [100]": {"film": {"5 nm": 11.8, "10 nm": 9.8, "20 nm": 8.62}, "line": {"5 nm": 14.3, "10 nm": 11.1, "20 nm": 9.33}}, "(011), with the current at right angles to [100]": {"film": {"5 nm": 92.9, "10 nm": 68.6, "20 nm": 54.9}, "line": {"5 nm": 152.0, "10 nm": 97.4, "20 nm": 68.8}}, "(111), with the current along [10-1]": {"film": {"5 nm": 31.9, "10 nm": 22.6, "20 nm": 17.3}, "line": {"5 nm": 42.9, "10 nm": 27.5, "20 nm": 19.6}}, "(111), with the current at right angles to [10-1]": {"film": {"5 nm": 94.7, "10 nm": 70.0, "20 nm": 55.8}, "line": {"5 nm": 156.0, "10 nm": 99.2, "20 nm": 70.0}}}, "mean_resistivity_of_a_10_nm_line": {"range_across_methods_as_percent_of_their_mean": 24.0, "over_copper's_in_the_same_functional": {"r²SCAN": 6.15, "PBEsol": 5.82, "RPBE": 5.75, "r²SCAN with spin–orbit coupling": 7.28}}, "mean_resistivity_of_a_5_nm_line": {"range_across_methods_as_percent_of_their_mean": 24.0, "over_copper's_in_the_same_functional": {"r²SCAN": 5.43, "PBEsol": 5.06, "RPBE": 5.03, "r²SCAN with spin–orbit coupling": 6.3}}, "run_times": ["r²SCAN relaxation of the crystal, with a search for lower electronic states, in the DFT code (8 atoms): 349 s on 32 vCPUs (AMD EPYC).", "PBEsol relaxation of the crystal, with a search for lower electronic states, in the DFT code (8 atoms): 236 s on 32 vCPUs (Intel Xeon).", "RPBE relaxation of the crystal, with a search for lower electronic states, in the DFT code (8 atoms): 319 s on 32 vCPUs (Intel Xeon).", "r²SCAN phonons and phonon-limited resistivity, in the DFT code (8 atoms): 17,875 s on 32 vCPUs (AMD EPYC 9755).", "PBEsol phonons and phonon-limited resistivity, in the DFT code (8 atoms): 1,933 s on 32 vCPUs (AMD EPYC).", "RPBE phonons and phonon-limited resistivity, in the DFT code (8 atoms): 157 s on one H100.", "r²SCAN with spin–orbit coupling phonons and phonon-limited resistivity, in the DFT code (8 atoms): 3,447 s on one H100."]}